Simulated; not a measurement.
{"formula": "Ba6Au3N2", "space_group": "I4/mmm", "property": "Mössbauer parameters", "of": {"nucleus": "197Au"}, "method": {"name": "r²SCAN", "program": "dft", "known_error": "Those of linear gold(I) were 11 to 38% too small, and those of square-planar gold(III) up to 1.9 mm/s off, most of all where the measured one is near zero."}, "notes": ["Spin–orbit coupling is left out, which can move the gradients at and beside Au. In our tests it moved some heavy elements' by next to nothing, and Bi's in Bi₂Se₃ by over half.", "The line was fitted to shifts from −1.47 to +2.45 mm/s, so one outside that range may be further off."], "caution": "Some of these results are doubtful; see the notes after them.", "values": {"sites": {"Au1": {"isomer_shift_mm_per_s": null, "quadrupole_splitting_mm_per_s": -1.32, "Vzz_1e21_V_per_m2": -12.5, "asymmetry": 0, "Vzz_axis": "along c"}, "Au2": {"isomer_shift_mm_per_s": null, "quadrupole_splitting_mm_per_s": 0.05}}}, "structure": {"cell": {"a": 5.22, "c": 27.168}, "sites": [["Ba", "4e", 0, 0, 0.3019], ["Ba", "8g", 0, 0.5, 0.0841], ["Au", "2a", 0, 0, 0], ["Au", "4e", 0, 0, 0.172], ["N", "4e", 0, 0, 0.3904]], "relaxed_in": "r²SCAN", "starting_structure": "a calculated one from the Alexandria database"}, "ground_state": {"method": "r²SCAN", "program": "dft", "energy_above_hull_meV_per_atom": 87, "magnetic_order": "none"}, "notes_on_the_results": {"notes": ["The parameters are for atoms at rest. Velocities are for the γ ray of 77.3 keV. The splitting has the sign of eQVzz, for the ground level's tabulated quadrupole moment Q of +547 mb (Stone, IAEA, INDC(NDS)-0833, 2021). A site's number counts its element's sites in the structure's order.", "At Au1 the isomer shift comes out as +8.01 mm/s.", "At Au2 the isomer shift comes out as +7.27 mm/s.", "At Au2, a coarser mesh of k-points changes the quadrupole splitting by 0.04 mm/s.", "So its gradient, in 10²¹ V/m², isn't given as a value: Vzz = +0.48 along c (towards a neighbouring Ba) and η = 0.", "By Löwdin's projections in the DFT code, Au1's d orbitals hold 9.75 electrons, and dxy + dx²−y² − (dxz + dyz)/2 − dz² is +0.03, with z along the axis of Vzz; Au2's d orbitals hold 9.78 electrons, and dxy + dx²−y² − (dxz + dyz)/2 − dz² is +0.01, with z along the axis of Vzz. These counts move charge from anions to cations, so they compare only between sites with like neighbours, and to about 0.03 electron. A positive imbalance makes Vzz more positive, but uneven p orbitals, which aren't counted, often outweigh it.", "The isomer shift is against a source in Pt, from the density at the nucleus by a straight line that is fitted to the measured shifts of 12 sites. It misses those by nearly a fifth of their range, so the shift isn't given as a value."]}, "run_times": {"this_property": ["r²SCAN single point with electric field gradients (11 atoms, 576 k-points): 30 s on 4 vCPUs (Intel Xeon).", "r²SCAN single point with electric field gradients on a coarser k-mesh as a check (11 atoms, 256 k-points): 43 s on 4 vCPUs (Intel Xeon).", "r²SCAN single point (11 atoms, 256 k-points): 50 s on 4 vCPUs (Intel Xeon).", "Together these used 8.2 vCPU-minutes."]}}